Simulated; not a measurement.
{"material": "MgB₂ on AlGaN₂(0001)", "family": "contacts to nitride semiconductors", "design": {"semiconductor": "AlGaN2", "face": "(0001)", "contact": "MgB2"}, "name": "MgB₂ on AlGaN₂(0001)", "semiconductor": "AlGaN2", "semiconductor_face": "(0001)", "contact": "MgB2", "contact_structure": "relaxed from COD 1000026", "contact_space_group": "P6/mmm", "spin": "none, so any magnetic order is left out", "terminating_element": null, "segregated_element": null, "method": "Periodic cells of alternating semiconductor and contact, each with two interfaces and its own orientation of the contact, which takes the strain. The learned potential PET-MAD chose each cell's endings and arrangement. Our DFT code then relaxed all but the semiconductor's middle in r²SCAN (PAW, 480 eV). A barrier joins r²SCAN's Fermi level to the bulk's HSE06 band edges through the electrostatic potential in that middle, with spin–orbit coupling in the valence edge. It is the named face's, and the interface energy is the mean of that face's and the opposite one's. The interface energy is against the bulk semiconductor and the strained contact, whose strain energy is the learned potential's, at the chemical potentials given, which are in the middle of any range that is left free, and against the pure element for any added atoms. That with no reservoir has each cell at the potentials that favour it least, of those that the two crystals allow with the difference between the two mixed elements held as given. A relaxation has settled once its forces are under 0.12 eV/Å and the next step promises under 0.03 eV, or once they are under 0.35 eV/Å and two steps have gained under 0.03 eV.", "check_against_measurements": {"summary": "This method failed its comparison with measurements on such contacts. Against published electron barriers of 13 contacts on GaN and AlN, it was 1.16 eV off (root mean square), though studies of n-type and p-type layers differ by more than that among themselves. Within one study, the difference between two contacts was 1.00 eV off, which is worse than the 0.42 eV of predicting none. AlGaN₂, BN, most compounds and interface energies are unchecked. That comparison came before the search was made to favour stoichiometric faces, and a rerun of most of its cases was still worse than predicting none. The calculated gaps of GaN and AlN are 3.15 and 5.61 eV, against a measured 3.43 (Liu et al., MRS Proceedings) and 6.02 (Physical Review B 82, 075208, 2010). So these values are this method's, and aren't known to be a real contact's.", "properties": {}}, "notes": ["across this face the ordered alloy is a stack of pure planes, and each face is tried with only three of its four endings, so which parent compound's layer the contact meets, and a surplus of up to a plane, needn't be a preference", "on this polar face the barrier is rough, as the potential's slope in the semiconductor's middle is followed in a straight line to the face", "every interface is clean and at 0 K; the search lets the outer 3 to 4 Å of each crystal mix, which for a reactive metal can take up most or all of the contact, as that may be only 11 Å thick", "the search is short and can miss the lowest arrangement, and the barriers have no image lowering or band bending", "the k-mesh is shifted to leave out the zone's centre, so states at a band's very edge aren't sampled; a negative barrier means that the Fermi level lies in the band, and its size is rough", "VASP supplied the band edges' small steps from the k-mesh to the true extrema, and the spin–orbit shift", "the two mixed elements' chemical potentials differ as the energies of formation of AlN and GaN do, or as nearly as the contact allows", "in choosing the cells, any more or less N than a stoichiometric face has was priced at whichever end of the semiconductor's range of chemical potentials favours it least", "AlGaN₂ is an ordered crystal, which stands for the alloy with equal parts", "the search could add or remove outer atoms, so the element that meets the contact needn't be the one that usually ends this face"], "caution": "Some of these results are doubtful; see the notes after them.", "electron_barrier_eV": 1.37, "hole_barrier_eV": 2.82, "hse06_band_gap_eV": 4.18, "interface_energy_J_per_m2": 1.19, "interface_energy_with_no_reservoir_J_per_m2": 1.71, "values_are": "means over the cells", "cells_without_a_result": 0, "barrier_standard_error_eV": 0.33, "barrier_standard_error_is": "from these cells' scatter", "chemical_potentials_against_the_elements_eV": {"Al": -2.6, "Ga": -0.65, "N": -0.65, "Mg": -0.27, "B": -0.14}, "cells": [{"contact_face": "(0001)", "contact_strains_percent": [2.5, 2.5], "area_angstrom2": 25.7, "formula": "Al12B24Ga14Mg16N27", "electron_barrier_eV": 1.7, "hole_barrier_eV": 2.48, "interface_energy_J_per_m2": 0.96, "rough_electron_barrier_at_the_opposite_face_eV": 2.78, "depth_of_the_deepest_atom_whose_bonding_differs_from_the_bulks_angstrom": 5.5, "k_mesh": [6, 6, 1], "largest_force_eV_per_angstrom": 0.073, "relaxation_settled": true, "thickest_mixed_layer_angstrom": 0.9, "contact_atoms": 40, "contact_atoms_over_3.6_angstrom_from_the_semiconductors": 28, "structure_from_the_learned_potential": {"lattice_angstrom": [[0.0, 5.448, 0.0], [-4.718, -2.724, 0.0], [-1.347, -2.646, 39.342]], "species": ["B", "B", "B", "B", "B", "B", "Mg", "Mg", "Mg", "N", "N", "N", "Ga", "Ga", "Ga", "N", "N", "N", "Al", "Al", "Al", "N", "N", "N", "Ga", "Ga", "Ga", "N", "N", "N", "Al", "Al", "Al", "N", "N", "N", "Ga", "Ga", "Ga", "N", "N", "N", "Al", "Al", "Al", "N", "N", "N", "Ga", "Ga", "Ga", "Al", "Al", "Al", "N", "N", "N", "Mg", "Ga", "Ga", "N", "N", "N", "Mg", "Mg", "Mg", "B", "B", "B", "B", "B", "B", "Mg", "Mg", "Mg", "B", "B", "B", "B", "B", "B", "Mg", "Mg", "Mg", "B", "B", "B", "B", "B", "B", "Mg", "Mg", "Mg"], "cartesian_positions_angstrom": [[-1.568, 4.53, -14.088], [-3.14, 1.806, -14.088], [-4.713, -0.918, -14.088], [-4.712, 0.898, -14.086], [-1.567, 0.898, -14.086], [-3.139, 3.622, -14.086], [-1.565, 2.712, -12.513], [-4.71, 2.712, -12.513], [-3.138, -0.012, -12.513], [-1.574, 2.724, -10.515], [-0.001, -0.001, -10.515], [-3.148, -0.0, -10.515], [-1.574, 4.54, -9.856], [-0.001, 1.815, -9.856], [-3.146, 1.816, -9.856], [-1.573, 4.539, -7.889], [-3.145, 1.815, -7.889], [-0.0, 1.815, -7.889], [0.0, 5.447, -7.321], [-1.573, 2.723, -7.321], [-3.146, -0.001, -7.321], [-3.147, 0.0, -5.424], [-0.001, 0.0, -5.424], [-1.574, 2.724, -5.424], [-4.719, -0.908, -4.764], [-1.574, 4.54, -4.764], [-3.146, 1.816, -4.764], [-4.718, -0.908, -2.798], [-1.573, 4.54, -2.798], [-3.145, 1.816, -2.798], [-3.145, 0.0, -2.226], [0.0, 0.0, -2.226], [-1.573, 2.724, -2.226], [-3.145, 0.0, -0.334], [0.0, 0.0, -0.334], [-1.573, 2.724, -0.334], [-4.718, -0.908, 0.334], [-1.573, 4.54, 0.334], [-3.145, 1.816, 0.334], [-4.718, -0.908, 2.3], [-1.573, 4.54, 2.3], [-3.145, 1.816, 2.3], [-3.145, 0.0, 2.872], [0.0, 0.0, 2.872], [-1.573, 2.724, 2.872], [-3.145, -0.021, 4.773], [-0.021, 0.014, 4.772], [-1.556, 2.736, 4.804], [-4.704, -0.918, 5.65], [-1.574, 4.56, 5.65], [-3.154, 1.813, 5.049], [-4.458, -0.798, 8.195], [-1.322, -0.779, 8.196], [-2.866, 1.947, 8.738], [-4.441, 1.039, 8.768], [-1.291, 1.02, 8.967], [-2.882, 3.776, 8.965], [-4.53, 0.982, 10.847], [-1.302, 0.989, 10.942], [-2.911, 3.776, 10.942], [-2.862, 1.947, 11.667], [-1.393, -0.774, 11.771], [-4.483, -0.871, 11.772], [-4.49, 2.81, 13.171], [-6.056, 0.1, 13.17], [-2.925, 0.098, 13.172], [-4.492, 0.999, 14.899], [-6.062, -1.724, 14.906], [-2.917, 3.725, 14.907], [-6.065, 1.908, 14.935], [-2.917, 1.909, 14.92], [-4.491, -0.817, 14.935], [-2.918, 0.091, 16.63], [-4.489, 2.812, 16.63], [-6.066, 0.088, 16.63], [-2.916, 3.716, 18.357], [-4.489, 0.992, 18.356], [-6.062, -1.732, 18.356], [-6.063, 1.9, 18.352], [-2.918, 1.9, 18.353], [-4.49, -0.824, 18.352], [-2.917, 0.081, 20.087], [-4.49, 2.804, 20.087], [-6.062, 0.081, 20.087], [-2.915, 3.708, 21.811], [-4.487, 0.984, 21.811], [-6.06, -1.74, 21.811], [-6.061, 1.893, 21.814], [-2.916, 1.893, 21.814], [-4.489, -0.831, 21.814], [-2.916, 0.074, 23.522], [-4.488, 2.798, 23.522], [-6.061, 0.074, 23.522]]}, "structure_relaxed_in_r2scan": {"lattice_angstrom": [[0.0, 5.448, 0.0], [-4.718, -2.724, 0.0], [-1.42, -2.658, 39.406]], "species": ["B", "B", "B", "B", "B", "B", "Mg", "Mg", "Mg", "N", "N", "N", "Ga", "Ga", "Ga", "N", "N", "N", "Al", "Al", "Al", "N", "N", "N", "Ga", "Ga", "Ga", "N", "N", "N", "Al", "Al", "Al", "N", "N", "N", "Ga", "Ga", "Ga", "N", "N", "N", "Al", "Al", "Al", "N", "N", "N", "Ga", "Ga", "Ga", "Al", "Al", "Al", "N", "N", "N", "Mg", "Ga", "Ga", "N", "N", "N", "Mg", "Mg", "Mg", "B", "B", "B", "B", "B", "B", "Mg", "Mg", "Mg", "B", "B", "B", "B", "B", "B", "Mg", "Mg", "Mg", "B", "B", "B", "B", "B", "B", "Mg", "Mg", "Mg"], "cartesian_positions_angstrom": [[-1.571, 4.534, -14.075], [-3.144, 1.81, -14.075], [-4.716, -0.914, -14.075], [-4.717, 0.902, -14.072], [-1.571, 0.902, -14.072], [-3.144, 3.626, -14.072], [-1.57, 2.718, -12.505], [-4.716, 2.718, -12.505], [-3.143, -0.006, -12.505], [-1.573, 2.724, -10.507], [-0.0, -0.0, -10.507], [-3.146, -0.0, -10.507], [-1.573, 4.54, -9.85], [-0.001, 1.816, -9.85], [-3.146, 1.816, -9.85], [-1.573, 4.54, -7.882], [-3.145, 1.816, -7.882], [-0.0, 1.815, -7.882], [-0.0, 5.447, -7.317], [-1.573, 2.724, -7.317], [-3.146, 0.0, -7.317], [-3.146, -0.0, -5.419], [-0.0, -0.0, -5.419], [-1.573, 2.724, -5.419], [-4.718, -0.908, -4.764], [-1.573, 4.54, -4.764], [-3.146, 1.816, -4.764], [-4.718, -0.908, -2.798], [-1.573, 4.54, -2.798], [-3.145, 1.816, -2.798], [-3.145, 0.0, -2.226], [0.0, 0.0, -2.226], [-1.573, 2.724, -2.226], [-3.145, 0.0, -0.334], [0.0, 0.0, -0.334], [-1.573, 2.724, -0.334], [-4.718, -0.908, 0.334], [-1.573, 4.54, 0.334], [-3.145, 1.816, 0.334], [-4.718, -0.908, 2.3], [-1.573, 4.54, 2.3], [-3.145, 1.816, 2.3], [-3.145, 0.0, 2.872], [0.0, 0.0, 2.872], [-1.573, 2.724, 2.872], [-3.143, -0.024, 4.767], [-0.018, 0.013, 4.766], [-1.546, 2.738, 4.789], [-4.703, -0.918, 5.631], [-1.572, 4.556, 5.631], [-3.144, 1.816, 5.052], [-4.559, -0.834, 8.166], [-1.417, -0.827, 8.166], [-2.981, 1.896, 8.772], [-4.552, 0.99, 8.753], [-1.386, 0.975, 8.92], [-2.982, 3.738, 8.918], [-4.65, 0.929, 10.812], [-1.388, 0.939, 10.891], [-3.011, 3.75, 10.89], [-2.962, 1.905, 11.557], [-1.494, -0.813, 11.745], [-4.581, -0.914, 11.746], [-4.591, 2.779, 13.132], [-6.141, 0.064, 13.13], [-3.015, 0.047, 13.134], [-4.562, 0.957, 14.85], [-6.135, -1.766, 14.861], [-2.988, 3.68, 14.859], [-6.164, 1.882, 14.887], [-3.016, 1.883, 14.865], [-4.591, -0.842, 14.887], [-3.0, 0.061, 16.621], [-4.572, 2.783, 16.621], [-6.147, 0.059, 16.622], [-2.988, 3.687, 18.369], [-4.56, 0.963, 18.368], [-6.132, -1.762, 18.37], [-6.151, 1.882, 18.36], [-3.006, 1.881, 18.36], [-4.578, -0.843, 18.36], [-2.994, 0.061, 20.115], [-4.568, 2.785, 20.115], [-6.14, 0.061, 20.115], [-2.98, 3.686, 21.852], [-4.553, 0.962, 21.852], [-6.125, -1.762, 21.852], [-6.152, 1.885, 21.859], [-3.006, 1.885, 21.858], [-4.579, -0.839, 21.859], [-2.992, 0.062, 23.569], [-4.566, 2.786, 23.569], [-6.138, 0.062, 23.569]]}}, {"contact_face": "(0001)", "contact_strains_percent": [2.5, 2.5], "area_angstrom2": 60.0, "formula": "Al28B56Ga33Mg37N63", "electron_barrier_eV": 1.03, "hole_barrier_eV": 3.15, "interface_energy_J_per_m2": 1.41, "rough_electron_barrier_at_the_opposite_face_eV": 2.3, "depth_of_the_deepest_atom_whose_bonding_differs_from_the_bulks_angstrom": 5.0, "k_mesh": [4, 4, 1], "largest_force_eV_per_angstrom": 0.584, "relaxation_settled": false, "thickest_mixed_layer_angstrom": 2.9, "contact_atoms": 93, "contact_atoms_over_3.6_angstrom_from_the_semiconductors": 63, "structure_from_the_learned_potential": {"lattice_angstrom": [[-1.573, 8.172, 0.0], [-6.291, -5.448, 0.0], [-1.255, 2.702, 39.315]], "species": ["B", "B", "B", "B", "B", "B", "B", "B", "B", "B", "B", "B", "B", "B", "Mg", "Mg", "Mg", "Mg", "Mg", "Mg", "Mg", "N", "N", "N", "N", "N", "N", "N", "Ga", "Ga", "Ga", "Ga", "Ga", "Ga", "Mg", "N", "N", "N", "N", "N", "N", "N", "Al", "Al", "Al", "Al", "Al", "Al", "Al", "N", "N", "N", "N", "N", "N", "N", "Ga", "Ga", "Ga", "Ga", "Ga", "Ga", "Ga", "N", "N", "N", "N", "N", "N", "N", "Al", "Al", "Al", "Al", "Al", "Al", "Al", "N", "N", "N", "N", "N", "N", "N", "Ga", "Ga", "Ga", "Ga", "Ga", "Ga", "Ga", "N", "N", "N", "N", "N", "N", "N", "Al", "Al", "Al", "Al", "Al", "Al", "Al", "N", "N", "N", "N", "N", "N", "N", "Ga", "Ga", "Ga", "Ga", "Ga", "Ga", "Ga", "Al", "Al", "Al", "Al", "Al", "N", "N", "N", "N", "N", "N", "N", "Al", "Al", "N", "N", "Mg", "Ga", "Ga", "Ga", "Ga", "Ga", "Mg", "N", "N", "N", "N", "N", "Mg", "Mg", "Mg", "Mg", "Mg", "Mg", "Ga", "B", "B", "B", "B", "B", "B", "B", "B", "B", "B", "B", "B", "B", "B", "Mg", "Mg", "Mg", "Mg", "Mg", "Mg", "Mg", "B", "B", "B", "B", "B", "B", "B", "B", "B", "B", "B", "B", "B", "B", "Mg", "Mg", "Mg", "Mg", "Mg", "Mg", "Mg", "B", "B", "B", "B", "B", "B", "B", "B", "B", "B", "B", "B", "B", "B", "Mg", "Mg", "Mg", "Mg", "Mg", "Mg", "Mg"], "cartesian_positions_angstrom": [[-4.644, 2.682, -14.072], [-4.431, -2.122, -14.039], [-4.225, 5.778, -14.038], [-3.538, 4.105, -14.034], [-6.43, 2.934, -14.03], [-6.88, -0.185, -14.026], [-1.504, -0.948, -14.029], [-5.555, -3.542, -14.026], [-3.965, 1.004, -14.029], [-7.538, 1.5, -14.025], [-1.042, 2.175, -14.018], [-1.712, 3.854, -14.014], [-2.178, 0.757, -14.014], [-5.092, -0.452, -14.01], [-0.392, 0.457, -12.461], [-2.391, 5.571, -12.47], [-3.279, -0.75, -12.419], [-2.899, 2.523, -12.323], [-5.406, 4.313, -12.293], [-5.643, 1.219, -12.304], [-6.249, -1.844, -12.105], [-4.722, 2.635, -10.818], [-4.791, -2.689, -10.743], [-6.288, -0.025, -10.649], [-3.111, 5.48, -10.615], [-1.586, 2.731, -10.637], [-3.135, -0.014, -10.533], [-6.278, -5.432, -10.525], [-1.606, 4.559, -9.872], [-4.713, -0.93, -9.867], [-6.285, -3.619, -9.866], [-1.554, -0.928, -9.864], [-6.289, 1.826, -9.861], [-3.177, 1.789, -9.849], [-4.702, 4.535, -9.809], [-6.277, 1.815, -7.918], [-4.721, -0.919, -7.913], [-1.573, 4.542, -7.914], [-3.156, 1.82, -7.912], [-6.29, -3.622, -7.911], [-1.568, -0.913, -7.896], [-4.723, 4.534, -7.807], [-0.001, 0.002, -7.334], [-3.143, -0.009, -7.332], [-1.573, 2.729, -7.33], [-6.289, -0.006, -7.33], [-3.157, 5.443, -7.304], [-4.708, -2.733, -7.298], [-4.719, 2.738, -7.29], [-4.729, -2.718, -5.41], [-6.292, 0.001, -5.439], [-3.147, -0.0, -5.438], [-4.72, 2.712, -5.408], [0.003, 0.003, -5.44], [-1.578, 2.723, -5.439], [-3.137, 5.451, -5.413], [-6.295, -3.631, -4.76], [-1.571, 4.539, -4.76], [-4.72, -0.904, -4.759], [-6.296, 1.813, -4.758], [-1.57, -0.905, -4.764], [-3.145, 1.812, -4.758], [-4.719, 4.541, -4.766], [-6.291, -3.632, -2.798], [-1.573, 4.54, -2.798], [-4.718, -0.908, -2.798], [-6.291, 1.816, -2.798], [-1.573, -0.908, -2.798], [-3.145, 1.816, -2.798], [-4.718, 4.54, -2.798], [-4.718, -2.724, -2.226], [-6.291, 0.0, -2.226], [-3.145, 0.0, -2.226], [-4.718, 2.724, -2.226], [0.0, 0.0, -2.226], [-1.573, 2.724, -2.226], [-3.145, 5.448, -2.226], [-4.718, -2.724, -0.334], [-6.291, 0.0, -0.334], [-3.145, 0.0, -0.334], [-4.718, 2.724, -0.334], [0.0, 0.0, -0.334], [-1.573, 2.724, -0.334], [-3.145, 5.448, -0.334], [-6.291, -3.632, 0.334], [-1.573, 4.54, 0.334], [-4.718, -0.908, 0.334], [-6.291, 1.816, 0.334], [-1.573, -0.908, 0.334], [-3.145, 1.816, 0.334], [-4.718, 4.54, 0.334], [-6.291, -3.632, 2.3], [-1.573, 4.54, 2.3], [-4.718, -0.908, 2.3], [-6.291, 1.816, 2.3], [-1.573, -0.908, 2.3], [-3.145, 1.816, 2.3], [-4.718, 4.54, 2.3], [-4.718, -2.724, 2.872], [-6.291, 0.0, 2.872], [-3.145, 0.0, 2.872], [-4.718, 2.724, 2.872], [0.0, 0.0, 2.872], [-1.573, 2.724, 2.872], [-3.145, 5.448, 2.872], [-4.736, -2.716, 4.787], [-6.277, 0.019, 4.783], [-3.132, -0.008, 4.824], [-4.72, 2.713, 4.775], [-0.02, -0.005, 4.809], [-1.574, 2.707, 4.771], [-3.144, 5.451, 4.758], [-6.3, -3.641, 5.407], [-1.586, 4.542, 5.493], [-4.716, -0.903, 5.399], [-6.302, 1.836, 5.402], [-1.572, -0.942, 5.48], [-3.145, 1.817, 5.405], [-4.702, 4.547, 5.5], [-6.476, -0.076, 7.656], [-4.561, -2.826, 7.683], [-4.728, 2.969, 7.663], [-1.563, 3.009, 7.659], [-3.185, 5.366, 8.003], [-1.588, -0.949, 7.531], [-4.752, -0.93, 7.533], [-3.136, 1.935, 7.458], [-6.288, 1.828, 7.465], [-6.3, -3.592, 7.494], [-1.559, 4.61, 8.789], [-4.778, 4.556, 8.814], [-3.162, 0.08, 8.08], [-1.572, 8.183, 8.102], [-3.212, 0.076, 9.927], [-7.759, 2.75, 10.011], [-4.835, -0.953, 10.485], [-3.148, 1.678, 10.856], [-6.342, 1.807, 10.893], [-6.286, -3.677, 10.802], [-1.635, 4.565, 10.711], [-4.744, 4.502, 10.738], [-1.638, -0.823, 10.882], [-1.586, 2.675, 11.238], [-4.714, 2.632, 11.357], [-3.188, 5.385, 11.461], [-6.372, 0.014, 11.52], [-4.767, -2.798, 11.534], [-5.101, -1.143, 13.26], [-5.37, -4.155, 13.398], [-1.652, 3.105, 13.341], [-7.499, 0.765, 13.302], [-4.59, 2.058, 13.396], [-4.039, 5.226, 13.344], [-2.088, 0.115, 13.439], [-6.366, 2.264, 14.889], [-3.425, 3.458, 14.897], [-5.684, 0.58, 14.922], [-5.211, 3.738, 14.93], [-2.301, 4.869, 14.929], [-6.81, -0.847, 14.928], [-6.128, -2.519, 14.915], [-4.312, -2.76, 14.953], [-3.901, 0.321, 14.932], [-2.759, 1.737, 14.935], [-8.161, 2.529, 14.96], [-0.963, 1.474, 14.952], [-3.209, -1.33, 14.941], [-2.982, 6.584, 14.974], [-5.444, -4.198, 16.694], [-4.104, 5.132, 16.699], [-5.018, -1.097, 16.698], [-7.472, 0.842, 16.698], [-2.091, 0.075, 16.722], [-4.565, 2.026, 16.685], [-1.635, 3.189, 16.688], [-0.96, 1.5, 18.389], [-4.331, -2.781, 18.389], [-6.803, -0.838, 18.389], [-2.983, 6.556, 18.395], [-3.884, 0.331, 18.386], [-6.352, 2.276, 18.381], [-3.432, 3.443, 18.384], [-8.149, 2.538, 18.383], [-5.228, 3.705, 18.386], [-6.129, -2.522, 18.39], [-2.309, 4.872, 18.389], [-3.208, -1.354, 18.394], [-5.678, 0.592, 18.386], [-2.758, 1.762, 18.388], [-5.455, -4.211, 20.125], [-4.106, 5.128, 20.128], [-5.005, -1.096, 20.126], [-7.477, 0.85, 20.126], [-2.084, 0.073, 20.128], [-4.554, 2.017, 20.124], [-1.637, 3.184, 20.127], [-0.959, 1.495, 21.85], [-4.329, -2.787, 21.846], [-6.801, -0.842, 21.846], [-2.981, 6.553, 21.848], [-3.878, 0.326, 21.848], [-6.35, 2.272, 21.844], [-3.431, 3.439, 21.85], [-8.147, 2.534, 21.849], [-5.226, 3.7, 21.846], [-6.127, -2.526, 21.845], [-2.306, 4.868, 21.849], [-3.204, -1.357, 21.846], [-5.676, 0.588, 21.845], [-2.756, 1.755, 21.852], [-5.448, -4.222, 23.567], [-4.1, 5.131, 23.567], [-5.011, -1.102, 23.561], [-7.476, 0.846, 23.568], [-2.083, 0.065, 23.573], [-4.558, 2.017, 23.573], [-1.63, 3.181, 23.576]]}, "structure_relaxed_in_r2scan": {"lattice_angstrom": [[-1.573, 8.172, 0.0], [-6.291, -5.448, 0.0], [-1.505, 2.473, 39.649]], "species": ["B", "B", "B", "B", "B", "B", "B", "B", "B", "B", "B", "B", "B", "B", "Mg", "Mg", "Mg", "Mg", "Mg", "Mg", "Mg", "N", "N", "N", "N", "N", "N", "N", "Ga", "Ga", "Ga", "Ga", "Ga", "Ga", "Mg", "N", "N", "N", "N", "N", "N", "N", "Al", "Al", "Al", "Al", "Al", "Al", "Al", "N", "N", "N", "N", "N", "N", "N", "Ga", "Ga", "Ga", "Ga", "Ga", "Ga", "Ga", "N", "N", "N", "N", "N", "N", "N", "Al", "Al", "Al", "Al", "Al", "Al", "Al", "N", "N", "N", "N", "N", "N", "N", "Ga", "Ga", "Ga", "Ga", "Ga", "Ga", "Ga", "N", "N", "N", "N", "N", "N", "N", "Al", "Al", "Al", "Al", "Al", "Al", "Al", "N", "N", "N", "N", "N", "N", "N", "Ga", "Ga", "Ga", "Ga", "Ga", "Ga", "Ga", "Al", "Al", "Al", "Al", "Al", "N", "N", "N", "N", "N", "N", "N", "Al", "Al", "N", "N", "Mg", "Ga", "Ga", "Ga", "Ga", "Ga", "Mg", "N", "N", "N", "N", "N", "Mg", "Mg", "Mg", "Mg", "Mg", "Mg", "Ga", "B", "B", "B", "B", "B", "B", "B", "B", "B", "B", "B", "B", "B", "B", "Mg", "Mg", "Mg", "Mg", "Mg", "Mg", "Mg", "B", "B", "B", "B", "B", "B", "B", "B", "B", "B", "B", "B", "B", "B", "Mg", "Mg", "Mg", "Mg", "Mg", "Mg", "Mg", "B", "B", "B", "B", "B", "B", "B", "B", "B", "B", "B", "B", "B", "B", "Mg", "Mg", "Mg", "Mg", "Mg", "Mg", "Mg"], "cartesian_positions_angstrom": [[-4.576, 2.705, -14.049], [-4.415, -2.108, -14.009], [-4.156, 5.811, -14.022], [-3.522, 4.119, -14.022], [-6.411, 2.942, -14.018], [-6.86, -0.175, -14.008], [-1.488, -0.938, -14.012], [-5.486, -3.52, -14.009], [-3.948, 1.014, -14.016], [-7.47, 1.522, -14.009], [-1.026, 2.181, -14.003], [-1.64, 3.873, -13.999], [-2.112, 0.774, -14.005], [-5.028, -0.422, -13.997], [-0.336, 0.468, -12.454], [-2.36, 5.577, -12.453], [-3.242, -0.702, -12.421], [-2.842, 2.524, -12.344], [-5.351, 4.341, -12.302], [-5.626, 1.24, -12.308], [-6.207, -1.836, -12.13], [-4.724, 2.643, -10.797], [-4.788, -2.695, -10.721], [-6.277, -0.015, -10.632], [-3.102, 5.479, -10.594], [-1.588, 2.732, -10.617], [-3.131, -0.016, -10.51], [-6.282, -5.429, -10.505], [-1.593, 4.559, -9.871], [-4.708, -0.931, -9.866], [-6.289, -3.615, -9.864], [-1.552, -0.928, -9.858], [-6.287, 1.832, -9.856], [-3.182, 1.796, -9.852], [-4.704, 4.535, -9.806], [-6.278, 1.816, -7.903], [-4.721, -0.919, -7.9], [-1.57, 4.543, -7.902], [-3.155, 1.822, -7.902], [-6.29, -3.62, -7.898], [-1.568, -0.912, -7.881], [-4.722, 4.534, -7.799], [-0.0, 0.003, -7.334], [-3.143, -0.007, -7.334], [-1.573, 2.73, -7.33], [-6.288, -0.005, -7.33], [-3.156, 5.443, -7.309], [-4.708, -2.732, -7.301], [-4.718, 2.739, -7.293], [-4.726, -2.718, -5.404], [-6.291, 0.0, -5.43], [-3.145, -0.001, -5.431], [-4.719, 2.712, -5.401], [0.005, 0.004, -5.431], [-1.577, 2.723, -5.43], [-3.136, 5.45, -5.408], [-6.294, -3.631, -4.764], [-1.57, 4.538, -4.764], [-4.718, -0.904, -4.764], [-6.294, 1.813, -4.762], [-1.569, -0.906, -4.769], [-3.144, 1.811, -4.762], [-4.717, 4.541, -4.771], [-6.291, -3.632, -2.798], [-1.573, 4.54, -2.798], [-4.718, -0.908, -2.798], [-6.291, 1.816, -2.798], [-1.573, -0.908, -2.798], [-3.145, 1.816, -2.798], [-4.718, 4.54, -2.798], [-4.718, -2.724, -2.226], [-6.291, 0.0, -2.226], [-3.145, 0.0, -2.226], [-4.718, 2.724, -2.226], [0.0, 0.0, -2.226], [-1.573, 2.724, -2.226], [-3.145, 5.448, -2.226], [-4.718, -2.724, -0.334], [-6.291, 0.0, -0.334], [-3.145, 0.0, -0.334], [-4.718, 2.724, -0.334], [0.0, 0.0, -0.334], [-1.573, 2.724, -0.334], [-3.145, 5.448, -0.334], [-6.291, -3.632, 0.334], [-1.573, 4.54, 0.334], [-4.718, -0.908, 0.334], [-6.291, 1.816, 0.334], [-1.573, -0.908, 0.334], [-3.145, 1.816, 0.334], [-4.718, 4.54, 0.334], [-6.291, -3.632, 2.3], [-1.573, 4.54, 2.3], [-4.718, -0.908, 2.3], [-6.291, 1.816, 2.3], [-1.573, -0.908, 2.3], [-3.145, 1.816, 2.3], [-4.718, 4.54, 2.3], [-4.718, -2.724, 2.872], [-6.291, 0.0, 2.872], [-3.145, 0.0, 2.872], [-4.718, 2.724, 2.872], [0.0, 0.0, 2.872], [-1.573, 2.724, 2.872], [-3.145, 5.448, 2.872], [-4.748, -2.69, 4.75], [-6.261, 0.038, 4.756], [-3.101, -0.005, 4.826], [-4.719, 2.706, 4.74], [-0.033, -0.009, 4.814], [-1.571, 2.711, 4.735], [-3.142, 5.443, 4.794], [-6.302, -3.628, 5.406], [-1.545, 4.538, 5.496], [-4.701, -0.877, 5.398], [-6.301, 1.849, 5.404], [-1.568, -0.965, 5.581], [-3.135, 1.838, 5.393], [-4.74, 4.538, 5.494], [-6.434, -0.016, 7.667], [-4.549, -2.75, 7.654], [-4.749, 3.022, 7.656], [-1.516, 3.084, 7.669], [-3.154, 5.629, 8.781], [-1.586, -0.883, 7.666], [-4.706, -0.847, 7.473], [-3.119, 2.05, 7.41], [-6.293, 1.876, 7.455], [-6.282, -3.513, 7.429], [-1.432, 4.636, 8.8], [-4.838, 4.573, 8.751], [-3.164, 0.208, 8.107], [-1.557, 8.302, 8.152], [-3.305, 0.412, 9.935], [-7.775, 3.017, 10.004], [-4.865, -0.569, 10.694], [-3.237, 2.011, 10.866], [-6.605, 2.223, 11.366], [-6.259, -3.559, 11.127], [-1.54, 4.704, 10.783], [-4.869, 4.699, 10.697], [-1.689, -0.475, 10.919], [-1.625, 2.852, 11.418], [-4.734, 2.928, 11.58], [-3.198, 5.691, 10.678], [-6.451, 0.27, 11.704], [-4.731, -2.445, 11.499], [-5.235, -1.367, 13.388], [-5.697, -4.515, 13.663], [-1.832, 2.886, 13.523], [-7.603, 0.642, 13.504], [-4.79, 1.845, 13.511], [-4.358, 4.927, 13.485], [-2.363, -0.124, 13.593], [-6.562, 2.022, 15.142], [-3.649, 3.221, 15.052], [-5.884, 0.341, 15.096], [-5.429, 3.48, 15.114], [-2.517, 4.642, 14.992], [-7.002, -1.073, 15.048], [-6.332, -2.754, 15.071], [-4.546, -3.018, 15.089], [-4.11, 0.092, 15.101], [-2.979, 1.517, 15.115], [-8.386, 2.283, 15.176], [-1.196, 1.241, 15.148], [-3.424, -1.582, 15.09], [-3.205, 6.337, 15.078], [-5.658, -4.438, 16.885], [-4.314, 4.902, 16.857], [-5.218, -1.327, 16.862], [-7.674, 0.609, 16.873], [-2.304, -0.154, 16.899], [-4.765, 1.79, 16.876], [-1.844, 2.969, 16.85], [-1.129, 1.28, 18.599], [-4.498, -3.005, 18.591], [-6.969, -1.059, 18.585], [-3.153, 6.339, 18.59], [-4.056, 0.112, 18.597], [-6.519, 2.054, 18.604], [-3.598, 3.224, 18.583], [-8.396, 2.313, 18.603], [-5.475, 3.484, 18.599], [-6.374, -2.744, 18.589], [-2.554, 4.648, 18.577], [-3.454, -1.575, 18.595], [-5.918, 0.37, 18.6], [-3.003, 1.54, 18.594], [-5.656, -4.43, 20.364], [-4.307, 4.913, 20.358], [-5.208, -1.31, 20.36], [-7.678, 0.632, 20.362], [-2.288, -0.142, 20.365], [-4.757, 1.8, 20.364], [-1.838, 2.966, 20.36], [-1.12, 1.281, 22.124], [-4.495, -2.999, 22.114], [-6.966, -1.052, 22.116], [-3.144, 6.344, 22.118], [-4.044, 0.115, 22.123], [-6.513, 2.06, 22.123], [-3.596, 3.227, 22.122], [-8.383, 2.323, 22.125], [-5.461, 3.491, 22.118], [-6.36, -2.738, 22.116], [-2.54, 4.659, 22.116], [-3.442, -1.566, 22.113], [-5.912, 0.379, 22.12], [-2.993, 1.545, 22.124], [-5.651, -4.432, 23.848], [-4.301, 4.923, 23.846], [-5.21, -1.313, 23.844], [-7.678, 0.634, 23.856], [-2.281, -0.148, 23.853], [-4.758, 1.804, 23.85], [-1.829, 2.966, 23.851]]}}], "notes_on_the_results": {"notes": ["in cell 1 one or more of the contact's atoms have at least four N neighbours, as in their nitride, which the mixed layer's thickness can miss; the barrier is that of this reacted interface", "the relaxation of cell 2 stopped before it had settled, so those values aren't a fully relaxed interface's", "in 1 of its 2 cells the two crystals have mixed, so the interface isn't abrupt: the barrier there is that of the mixed layer found, and not of the contact's own crystal and face, and the interface energy includes the heat of that reaction, as far as this thin cell and short search let it go", "the search could add or remove atoms at the chemical potentials given, as if from a reservoir, and the interface energy includes what that gained; had the two crystals been their only source, with pure elements left over or the alloy's proportions shifted, the same cells would give 1.71 J/m², or less if those elements reacted in turn"]}, "run_times": ["structure search with the learned potential PET-MAD, 2 runs (93 to 217 atoms): 481 to 951 s each on 16 vCPUs (AMD EPYC).", "r²SCAN relaxation in our DFT code, 2 runs (93 to 217 atoms): 183 to 1,265 s each on 16 vCPUs (AMD EPYC, Intel Xeon).", "r²SCAN single point in our DFT code (93 atoms): 157 s on 16 vCPUs (AMD EPYC).", "r²SCAN single point in our DFT code (217 atoms): 412 s on 16 vCPUs (Intel Xeon)."]}